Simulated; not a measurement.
{"formula": "InSBr", "space_group": "P2_1/c", "property": "orbital make-up of the electronic states", "method": {"name": "r²SCAN+rVV10, with Löwdin's projections of the states", "program": "our DFT code", "known_error": "In our tests on 61 crystals, our DFT code and VASP agreed within 0.05 eV on a centre and 1 point on a share nine times in ten, but another choice of orbitals often changes a share by 10 to 60% of itself, and typically moves a centre by 0.1 eV, or by 0.3 for an early metal's d and 0.7 for a metal's p."}, "notes": ["Our DFT code projects the states on free atoms' orbitals, made orthogonal by Löwdin's method, and our own script averages over energy, so counts and shares are approximate.", "A shell's centre is the mean energy of the middle 80% of its filled states, over all its element's atoms, and its marks are the means around their 10% and 90% points. Its count includes its share of the bonds, so a formally empty shell has one too.", "Energies are from the valence-band top, and states are counted down to −17 eV. A shell may have gaps between its marks, so its centre is a mean and needn't be a level. Weight in a distant band can pull a mark far out, and the centre too.", "The shares of the highest filled and the lowest empty state are means over any states that are degenerate with them. Those within 0.3 eV can differ, since a flatter band nearby can outweigh that state.", "The rest of the states lies in shells that aren't named, such as most elements' outer s, or in no orbital, as between the atoms.", "These states are calculated without spin–orbit coupling, which would split Br 4p and In 5p.", "The remaining notes are on the crystal's structure and ground state.", "The gap in r²SCAN+rVV10 is typically 20 to 30% too narrow, by our tests."], "structure": {"cell": {"a": 6.786, "b": 7.463, "c": 6.84, "beta": 112.97}, "sites": [["In", "4e", 0.0266, 0.1279, 0.2267], ["S", "4e", 0.2193, 0.1236, 0.971], ["Br", "4e", 0.2707, 0.6218, 0.026]], "relaxed_in": "r²SCAN+rVV10", "starting_structure": "a calculated one from the Open Quantum Materials Database"}, "values": {"filled_shells": {"In 5s": {"electrons_per_atom": 0.9, "centre_eV": -5.4, "lower_mark_eV": -12.1, "upper_mark_eV": -3.3}, "In 5p": {"electrons_per_atom": 1.5, "centre_eV": null, "lower_mark_eV": null, "upper_mark_eV": -1.4}, "S 3p": {"electrons_per_atom": 4.6, "centre_eV": -1.64, "lower_mark_eV": -4.5, "upper_mark_eV": -0.3}, "Br 4p": {"electrons_per_atom": 5.3, "centre_eV": -1.95, "lower_mark_eV": -4.0, "upper_mark_eV": -0.6}}, "shares_within_0.3_eV_of_the_valence_band_top_percent": {"S 3p": 75, "Br 4p": 21, "In 5p": 1, "the rest": 2}, "shares_within_0.3_eV_of_the_conduction_band_bottom_percent": {"In 5s": 47, "S 3p": 32, "Br 4p": 7, "In 5p": 5, "the rest": 10}, "shares_of_the_highest_filled_state_percent": {"S 3p": 80, "Br 4p": 17, "In 5p": 1, "the rest": 2}, "shares_of_the_lowest_empty_state_percent": {"In 5s": 53, "S 3p": 22, "Br 4p": 8, "In 5p": 1, "the rest": 16}}, "ground_state": {"method": "r²SCAN+rVV10", "program": "our DFT code", "energy_above_hull_meV_per_atom": 0, "magnetic_order": "none"}, "notes_on_the_results": {"notes": ["Part of In 5p lies far down, among the s bands, which pull its lower mark down to −13.9 eV, and can pull its centre too, which comes out at −5.69 eV, so neither is given as a value."]}, "run_times": {"this_property": ["Our DFT code, r²SCAN+rVV10 single point with density of states (12 atoms, 4×4×4 k-mesh, 648-point k-mesh for the density of states): 37 s on 16 vCPUs (Intel Xeon)."]}}